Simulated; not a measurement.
{"formula": "RbTlGeO3", "space_group": "P-1", "property": "orbital make-up of the electronic states", "method": {"name": "r²SCAN, with Löwdin's projections of the states", "program": "our DFT code", "known_error": "In our tests on 61 crystals, our DFT code and VASP agreed within 0.05 eV on a centre and 1 point on a share nine times in ten, but another choice of orbitals often changes a share by 10 to 60% of itself, and typically moves a centre by 0.1 eV, or by 0.3 for an early metal's d and 0.7 for a metal's p."}, "notes": ["Our DFT code projects the states on free atoms' orbitals, made orthogonal by Löwdin's method, and our own script averages over energy, so counts and shares are approximate.", "A shell's centre is the mean energy of the middle 80% of its filled states, over all its element's atoms, and its marks are the means around their 10% and 90% points. Its count includes its share of the bonds, so a formally empty shell has one too.", "What a shell has below the lowest energy that is counted, as in the 2s bands of N, O and F, is left out, so its count can be short.", "Energies are from the valence-band top, and states are counted down to −12 eV, or −17 for Rb 4p, Tl 6s and Ge 4s. A shell may have gaps between its marks, so its centre is a mean and needn't be a level. Weight in a distant band can pull a mark far out, and the centre too.", "The shares of the highest filled and the lowest empty state are means over any states that are degenerate with them. Those within 0.3 eV can differ, since a flatter band nearby can outweigh that state.", "The rest of the states lies in shells that aren't named, such as most elements' outer s, or in no orbital, as between the atoms. Most metals' empty p shells aren't projected on, so their neighbours' counts and shares take in part of that weight.", "These states are calculated without spin–orbit coupling, which would split Rb 4p and Tl 6p.", "The remaining notes are on the crystal's structure and ground state.", "The gap in r²SCAN is typically 20 to 30% too narrow, by our tests."], "caution": "The crystal's structure or ground state is in some doubt; see the notes after the results.", "values": {"filled_shells": {"Rb 4p": {"electrons_per_atom": 5.9, "centre_eV": -9.77, "lower_mark_eV": -10.1, "upper_mark_eV": -9.5}, "Tl 6s": {"electrons_per_atom": 1.7, "centre_eV": -3.19, "lower_mark_eV": -5.2, "upper_mark_eV": -0.2}, "Tl 6p": {"electrons_per_atom": 0.7, "centre_eV": -2.01, "lower_mark_eV": -6.3, "upper_mark_eV": -0.2}, "Ge 4s": {"electrons_per_atom": 0.6, "centre_eV": -7.04, "lower_mark_eV": -7.9, "upper_mark_eV": -5.5}, "Ge 4p": {"electrons_per_atom": 1.0, "centre_eV": -4.09, "lower_mark_eV": -5.3, "upper_mark_eV": -2.3}, "O 2p": {"electrons_per_atom": 5.0, "centre_eV": -2.55, "lower_mark_eV": -5.7, "upper_mark_eV": -1.0}}, "shares_within_0.3_eV_of_the_valence_band_top_percent": {"O 2p": 55, "Tl 6s": 28, "Tl 6p": 13, "Ge 4p": 1, "the rest": 3}, "shares_within_0.3_eV_of_the_conduction_band_bottom_percent": {"Tl 6p": 61, "O 2p": 9, "Ge 4s": 6, "Ge 4p": 1, "Tl 6s": 1, "the rest": 23}, "shares_of_the_highest_filled_state_percent": {"O 2p": 56, "Tl 6s": 29, "Tl 6p": 13, "the rest": 3}, "shares_of_the_lowest_empty_state_percent": {"Tl 6p": 59, "O 2p": 8, "Ge 4s": 6, "Tl 6s": 1, "the rest": 27}}, "structure": {"cell": {"a": 6.249, "b": 6.696, "c": 7.623, "alpha": 58.93, "beta": 86.06, "gamma": 66.01}, "sites": [["Rb", "2i", 0.2704, 0.2295, 0.2714], ["Tl", "2i", 0.3767, 0.4003, 0.7451], ["Ge", "2i", 0.01, 0.1069, 0.7981], ["O", "2i", 0.0474, 0.7877, 1.016], ["O", "2i", 0.2495, 0.7549, 0.3729], ["O", "2i", 0.2559, 0.1254, 0.6889]], "relaxed_in": "r²SCAN", "starting_structure": "a calculated one from the Open Quantum Materials Database"}, "ground_state": {"method": "r²SCAN", "program": "our DFT code", "energy_above_hull_meV_per_atom": 27, "magnetic_order": "none"}, "notes_on_the_results": {"notes": ["The highest energy at which Rb 4p holds most of the states is −9.43 eV, and the next band begins 1.70 eV above that.", "The remaining notes are on the crystal's structure and ground state.", "The crystal's relaxation moved far from the starting structure."]}, "run_times": {"this_property": ["Our DFT code, r²SCAN single point with density of states (12 atoms, 100 k-points, 900-point k-mesh for the density of states): 23 s on 16 vCPUs (AMD EPYC)."]}}